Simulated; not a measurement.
{"formula": "GaNb4Te4Se4", "space_group": "F-43m", "property": "electric field gradients and quadrupole couplings", "method": {"name": "r²SCAN+rVV10", "program": "dft", "known_error": "In our tests on 74 crystals, none a known magnet or with a U, 83 quadrupole couplings lay typically 10% from the measured ones, but small ones can be far off, and in four salts with nearly degenerate d orbitals Fe's Mössbauer splittings were mostly 1.6 to 3 times too large."}, "notes": ["The gradients are for atoms at rest. Vzz is the tensor's principal value of largest size. A coupling is the size of eQVzz/h, for the isotope's tabulated quadrupole moment Q (Stone, IAEA, INDC(NDS)-0833, 2021).", "Spin–orbit coupling is left out, which can move the gradients at and beside Te. In our tests it moved some heavy elements' by next to nothing, and Bi's in Bi₂Se₃ by over half.", "The remaining notes are on the crystal's structure and ground state.", "r²SCAN+rVV10 can choose the wrong magnetic order, or give one to a crystal that really has none."], "caution": "The crystal's structure or ground state is in some doubt; see the notes after the results.", "values": {"sites": {"Ga": {"Vzz_1e21_V_per_m2": -1.55, "asymmetry": 0.61, "isotope": "69Ga", "quadrupole_coupling_size_MHz": 6.41, "highest_NQR_line_MHz": 3.39}, "Nb": {"Vzz_1e21_V_per_m2": -4.73, "asymmetry": 0.52, "isotope": "93Nb", "quadrupole_coupling_size_MHz": 36.6, "highest_NQR_line_MHz": 5.96}, "Te": {"Vzz_1e21_V_per_m2": 25.1, "asymmetry": 0.03}, "Se": {"Vzz_1e21_V_per_m2": -3.3, "asymmetry": 0.13}}}, "structure": {"cell": {"a": 10.959}, "sites": [["Ga", "4a", 0, 0, 0], ["Nb", "16e", 0.4024, 0.4024, 0.4024], ["Te", "16e", 0.1356, 0.1356, 0.1356], ["Se", "16e", 0.6303, 0.6303, 0.6303]], "relaxed_in": "r²SCAN+rVV10", "starting_structure": "a calculated one, made by putting other elements into a structure from the Materials Project or the Crystallography Open Database and relaxing it with the learned potential PET-OMat"}, "ground_state": {"method": "r²SCAN+rVV10", "program": "dft", "energy_above_hull_meV_per_atom": 0, "magnetic_order": "ferromagnetic", "kind_of_order_is_decided_in_this_method": false}, "notes_on_the_results": {"notes": ["By Löwdin's projections, Nb's d orbitals hold 4.14 electrons, and dxy + dx²−y² − (dxz + dyz)/2 − dz² is −0.23, with z along the axis of Vzz. These counts move charge from anions to cations, so they compare only between sites with like neighbours, and to about 0.03 electron. A positive imbalance makes Vzz more positive, but uneven p orbitals, which aren't counted, often outweigh it.", "The gradients are those of the magnetic state, whose order, uneven filling of the orbitals or slight distortion can give a site a gradient or an asymmetry that the structure's symmetry forbids. Where it makes a site's atoms differ, the largest is given. Vzz runs from −4.73 to +2.95 at Nb, from +21.5 to +25.1 at Te and from −3.30 to −3.11 at Se. An NQR line leaves out the hyperfine field of that order, which would split it.", "The remaining notes are on the crystal's structure and ground state.", "The magnetic order is undecided, since the lowest states are too close to rank with confidence.", "A distortion to a lower symmetry strains the crystal by up to 1.2% and shifts atoms by up to 0.09 Å, which is averaged out in the structure that is given.", "In r²SCAN+rVV10, a gap as narrow as this crystal's is often half the real one, or less."]}, "run_times": {"this_property": ["r²SCAN+rVV10 single point with electric field gradients (13 atoms, 5×5×5 k-mesh, spin-polarised): 64 s on 16 vCPUs (AMD EPYC).", "r²SCAN+rVV10 single point (13 atoms, 5×5×5 k-mesh, spin-polarised): 65 s on 16 vCPUs (AMD EPYC).", "Together these used 34 vCPU-minutes."]}}